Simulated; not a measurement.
{"film": "amorphous In–Ga–Zn oxide (In:Ga:Zn = 2:1:2)", "defect": "an oxygen vacancy", "method": "Plane-wave PAW DFT in VASP 6.6.1, with the potentials In_d, Ga_d_GW, Zn, O and H, at 450 eV, in a periodic amorphous cell of about 72 metal atoms, made self-consistent at the one k-point (¼, ¼, ¼). Each run begins with a rough one in PBEsol, which in a charged cell gives a BRMIX warning, as it starts from neutral atoms. Every run is a single point at a structure that r²SCAN relaxed in our DFT code, in a cell that a learned potential had quenched. A defect's structure is a minimum from a search about one site. It needn't be the lowest there, nor its charge the stable one. The cell has one defect for about 100 O, and a uniform background cancels any charge. Its O are matched to the perfect film's by the least movement, which also names any vacant site, and a distance from the defect is from the nearest of that site and its H. r²SCAN and LAK are meta-GGAs, and HSE06 is a screened hybrid. A quadrupole coupling, as NMR sees it, is C_Q = eQV_zz/h, where V_zz is the largest principal value in size of the electric field gradient at the nucleus, with the atoms at rest and no spin. η is that tensor's asymmetry, from 0 to 1, and near 1 the sign of C_Q means little. Q is 2.85783 for ²H, −25.58 for ¹⁷O, 772 for ¹¹⁵In, 107 for ⁷¹Ga and 122 for ⁶⁷Zn, in mb (Pyykkö, Mol. Phys. 116, 1328, 2018), the last good to 8%. The cores are frozen, so their polarisation is left out. The atoms described are any H, any hydroxyl's O, the nearest metal to any H on metal and, where electrons are trapped, the nearby metal or pair of metals whose spheres gain most s electrons in r²SCAN. Beside an H, those must also match the metals that hold the electrons in our DFT code. If that leaves no O or no metal, the most changed one is added, which is that within 4 Å whose 1s level the defect moves most, up or down. In, Ga and Zn count as bonded to O within 2.65, 2.35 and 2.5 Å, and to H within 2.45, 2.2 and 2.25, and H to O within 1.3.", "film's_making": "The film is modelled by 7 cubic, periodic and stoichiometric cells of 161 atoms, with no surface and no hydrogen of their own. A learned potential cooled each from a melt, at 10 K/ps from 1,900 to 700 K, at no pressure. 1 more of this film's cells was dropped for beginning to crystallise. r²SCAN relaxed the cells to zero pressure, though a cube keeps a shear stress of about 1 GPa, and aged them: it put a vacancy (neutral, and +2) or a proton at each O, or a hydride beside each metal atom, relaxed, undid that and relaxed again, and kept any form that was over 0.04 eV lower with no O–O or metal–metal bond. A wider search can still find lower ones. A sputtered or ALD film isn't made so, and its structure may differ.", "known_errors": "Against PySCF's r²SCAN with all electrons in 11 small molecules, the gradients at In, Ga and Zn were on average 10 to 12% too small with the usual potentials, and 2 to 4% with semicore ones, which free the next s and p shells. With either they were about 4% too small at O, and 3% too large at H. In four cells of amorphous InGaZnO₄, semicore potentials raised In's by 10%, Ga's by 9% and Zn's by 4%. No value here is corrected for that. In five defects' cells with the usual potentials, a cutoff of 600 eV or four k-points moved an element's in r²SCAN by under 1% on average. No larger cell was tried, and no second code has repeated a film.", "lab_check": "Against seven measured couplings of Zn, Ga and O in crystalline oxides and hydroxides, r²SCAN's median miss was 20%, which misses our bar of 15%, LAK's 20% and HSE06's 18%. r²SCAN's were 20 to 26% too small at three Ga, 43% at the one Zn, and up to 17% too large at three O. With semicore potentials, which we tried afterwards, its median miss was 18%. We found none at In or H, or in a film.", "series": "Quadrupole couplings: oxygen vacancies in amorphous In–Ga–Zn oxide (In:Ga:Zn = 2:1:2)", "cell": {"name": "cell 3, site 75", "atoms_with_no_defect": "In28 Ga14 Zn28 O91", "side_Å": 12.62, "film's_density_g/cm³": 6.03}, "charge": "0", "metals_about_the_vacant_site_in_the_perfect_film": "InGa2", "atoms_within_4_Å_of_the_defect_or_described_below,_by_their_numbers_in_this_cell,_xyz_in_Å": "the vacant site: 0.00 0.00 0.00; Ga 31: 1.32 0.89 0.23; Ga 34: 0.53 -1.26 -0.88; O 82: -0.99 1.23 1.84; In 22: -2.50 0.72 0.54; O 99: -0.75 -2.59 -0.20; O 150: -0.72 -1.08 -2.42; O 102: 0.72 2.67 -0.02; O 74: 2.00 0.97 1.95; O 127: -2.14 1.72 -1.24; Ga 32: -1.07 -0.27 3.00; Zn 48: -2.25 -1.96 -1.40; O 126: 2.18 -2.08 -1.37; O 108: 3.06 1.10 -0.60; O 153: 0.78 1.57 -2.82; O 117: -2.58 -0.94 1.97; In 15: -1.35 0.94 -3.02; Zn 61: -0.48 3.11 1.52; O 89: -0.21 -1.95 2.96; O 71: -3.58 -0.81 -0.47; Zn 44: -1.08 -3.23 1.78; Zn 52: 2.70 1.19 -2.61", "nuclei": [{"nucleus": "¹⁷O of atom 127", "is": "the most changed O within 4 Å", "neighbours_(and_how_many_O_each_metal_has)": "Zn at 1.96 Å (4 O), In at 2.08 Å (5 O), In at 2.09 Å (6 O)", "from_the_defect_Å": 3.01, "in_the_perfect_film": "Zn at 2.00 Å (4 O), In at 2.13 Å (6 O), In at 2.13 Å (6 O), In at 2.61 Å (6 O)", "moved_from_there_Å": 0.34, "in_the_perfect_film_in_r²SCAN": {"C_Q_MHz": 3.24, "η": 0.4}, "C_Q_MHz": {"r²SCAN": 4.99, "LAK": 4.62, "HSE06": 5.23}, "η": {"r²SCAN": 0.35, "LAK": 0.32, "HSE06": 0.38}}, {"nucleus": "⁷¹Ga of atom 34", "is": "a metal with a share of the trapped electrons", "neighbours": "O at 1.91, 1.96 and 1.99 Å; nearest metal Ga at 2.54 Å", "from_the_defect_Å": 1.62, "in_the_perfect_film": "O at 1.83, 1.84, 1.90 and 1.92 Å; nearest metal Zn at 2.78 Å", "moved_from_there_Å": 0.32, "s_electrons_gained_in_r²SCAN": 0.09, "in_the_perfect_film_in_r²SCAN": {"C_Q_MHz": 15.5, "η": 0.97}, "C_Q_MHz": {"r²SCAN": 21.0, "LAK": 21.8, "HSE06": 21.7}, "η": {"r²SCAN": 0.72, "LAK": 0.8, "HSE06": 0.74}}, {"nucleus": "⁷¹Ga of atom 31", "is": "a metal with a share of the trapped electrons", "neighbours": "O at 1.85, 1.90 and 1.94 Å; nearest metal Ga at 2.54 Å", "from_the_defect_Å": 1.61, "in_the_perfect_film": "O at 1.83, 1.84, 1.85 and 1.87 Å; nearest metal Zn at 3.07 Å", "moved_from_there_Å": 0.3, "s_electrons_gained_in_r²SCAN": 0.07, "in_the_perfect_film_in_r²SCAN": {"C_Q_MHz": -9.0, "η": 0.93}, "C_Q_MHz": {"r²SCAN": -20.2, "LAK": -21.7, "HSE06": -20.9}, "η": {"r²SCAN": 0.64, "LAK": 0.61, "HSE06": 0.64}}], "other_atoms_within_4_Å": {"columns": "the atom (and its neighbours), its distance from the defect in Å, C_Q in MHz in the perfect film in r²SCAN, the same here in r²SCAN, LAK and HSE06, and η here in r²SCAN", "rows": ["O 82 (InGaZn) 2.43 3.50 3.93 3.63 4.16 0.48", "In 22 (5 O, was 6 O) 2.66 288 281 280 299 0.61", "O 99 (GaZn3) 2.70 1.89 -1.73 -1.66 -1.80 0.96", "O 150 (In2GaZn) 2.75 -1.86 -1.93 -1.81 -2.05 0.84", "O 102 (Ga2Zn2) 2.77 2.60 -3.17 -3.03 -3.29 0.84", "O 74 (InGa2) 2.96 4.81 4.67 4.32 4.92 0.90", "Ga 32 (5 O) 3.20 19.0 13.1 13.0 13.5 0.20", "Zn 48 (4 O) 3.30 19.7 -18.1 -18.4 -18.8 0.95", "O 126 (In3Ga) 3.31 -4.50 -3.49 -3.30 -3.64 0.63", "O 108 (In2GaZn) 3.31 2.98 -2.88 -2.74 -2.98 0.38", "O 153 (InZn3) 3.32 -3.59 -3.75 -3.65 -3.85 0.55", "O 117 (InGaZn2, was InGaZn3) 3.38 2.61 2.65 2.48 2.79 0.48", "In 15 (6 O) 3.44 -188 -191 -190 -202 0.61", "Zn 61 (5 O, was 4 O) 3.49 10.7 -8.4 -8.6 -8.7 0.78", "O 89 (Ga2Zn) 3.55 4.49 4.54 4.18 4.76 0.53", "O 71 (In2Zn2) 3.70 -2.75 -3.26 -3.13 -3.39 0.74", "Zn 44 (4 O, was 5 O) 3.84 17.6 15.3 15.6 15.5 0.58", "Zn 52 (4 O, was 5 O) 3.93 6.7 -15.5 -15.9 -16.4 0.20"]}, "run_times": ["r²SCAN ground state, with core levels and field gradients, in VASP, 2 runs (160 to 161 atoms): 564 to 645 s each on 16 vCPUs (AMD EPYC).", "LAK ground state, with core levels and field gradients, in VASP (160 atoms): 424 s on 16 vCPUs (AMD EPYC).", "HSE06 ground state, with core levels and field gradients, in VASP (160 atoms): 2,840 s on 16 vCPUs (AMD EPYC)."]}